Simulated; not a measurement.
{"material": "amorphous Sm₀.₇B₀.₃O₁.₅ on GaN", "family": "amorphous insulators on GaN and silicon carbide", "design": {"channel": "GaN", "host": "Sm", "guest": "B", "share": 0.3, "nitrogen": 0}, "what": "one cell of amorphous Sm₀.₇B₀.₃O₁.₅", "formula": "Sm28B12O60", "method": "Quenched from the melt with the learned potential PET-MAD, which also gave the vibrations, and relaxed with its cell in r²SCAN (our DFT code). The gap with vibrations is from one snapshot, so its difference from the gap at rest is noisy. A gap is at Γ. It passes over one filled level for every 20 anions, and up to as many empty ones that are spread over fewer than ten atoms. The optical permittivity is from r²SCAN in VASP.", "check_against_measurements": {"summary": "Barriers for holes were compared with 18 photoemission values from three groups, mostly of simple oxides on GaN. A change of insulator within one group's values was 0.63 eV off, against 1.03 eV for predicting no change, but among the metal oxides alone it was hardly better than predicting no change. Barriers for electrons failed the same check (1.6 eV off, no better than no change), and oxynitrides, the interface's own dipole and the other properties are unchecked.", "properties": {"barrier for holes": {"bar": "missed, with an error in a change of 0.63 eV, where 0.5 was allowed and predicting no change gives 1.03", "least_change_taken_as_resolved": "0.65 eV"}}, "failed": {"barrier for electrons": "an error in a change of 1.63 eV, against a bar of 0.50 and 1.60 for predicting no change"}}, "known_limit": "Against 12 measured cases on GaN and SiC, ten of this method's conduction edges were within about 0.8 eV, as often high as low. MgO's was about 3 eV too low, and that of an oxide of Al and Ti 1.5 eV too high. So a change in the barrier for electrons between insulators was no better than predicting none. Where our DFT code holds a lanthanide's 4f shell in the core, it uses pslibrary's PAW files with an added f projector. That projector was set by agreement with VASP, so a repeat in VASP isn't wholly independent.", "caveats": ["The learned potential treated Sm as Y. DFT has Sm with its 4f shell in the core, so the edges leave out any 4f levels.", "By our own rule, a cell is partly crystallised if its cations' strongest Bragg peak is over half a perfect crystal's. Glassy ones have 0.15 to 0.4 of it, and some lie between.", "The hybrid's gaps of these glasses can miss those of real films by about 2 eV either way. Silica's is 9.9 eV against a measured 8.9 (Afanas'ev and Stesmans, 2000), and MgO's barriers on GaN are 2.3 eV for holes and 0.1 for electrons, against a measured 1.2 and 2.8 (Supardan and colleagues, 2019)."], "quench_ps": 13.8, "partly_crystallised": false, "density_g_cm3": 5.937, "optical_permittivity_zz": 3.46, "gap_ev": {"r2scan": 4.304, "hse06": 5.301, "dielectric_dependent_pbe0": 6.387, "dielectric_dependent_pbe0_with_vibrations": 6.326}, "cations": {"B": {"anions_around": 3.0, "median_bond_angstrom": 1.372}, "Sm": {"anions_around": 6.714, "median_bond_angstrom": 2.372}}, "largest_force_left_ev_angstrom": 0.039, "structure_from_learned_potential": {"lattice_angstrom": [[11.186, 0.0, 0.0], [0.0, 11.186, 0.0], [0.0, 0.0, 11.186]], "sites_fractional": [["Sm", 0.9845, 0.6442, 0.1592], ["Sm", 0.7204, 0.1343, 0.9074], ["O", 0.1725, 0.9942, 0.0939], ["B", 0.8216, 0.8283, 0.2935], ["B", 0.0555, 0.8146, 0.9586], ["O", 0.0422, 0.498, 0.0431], ["Sm", 0.4408, 0.1291, 0.4921], ["B", 0.4925, 0.632, 0.8032], ["O", 0.1584, 0.7518, 0.9721], ["O", 0.0555, 0.2432, 0.6621], ["Sm", 0.5561, 0.8816, 0.3958], ["O", 0.0464, 0.8885, 0.8584], ["Sm", 0.0443, 0.4388, 0.6322], ["B", 0.5034, 0.0038, 0.0317], ["O", 0.6881, 0.3415, 0.3214], ["O", 0.7152, 0.6822, 0.0998], ["O", 0.0028, 0.9942, 0.6286], ["Sm", 0.6624, 0.4996, 0.2036], ["O", 0.585, 0.5817, 0.8635], ["O", 0.441, 0.3013, 0.755], ["Sm", 0.5157, 0.9177, 0.7608], ["Sm", 0.246, 0.2586, 0.7374], ["Sm", 0.6028, 0.1698, 0.2133], ["O", 0.8092, 0.9151, 0.2106], ["O", 0.4451, 0.9267, 0.9584], ["O", 0.6271, 0.0078, 0.0415], ["O", 0.303, 0.5514, 0.1424], ["O", 0.1715, 0.1373, 0.8777], ["Sm", 0.1937, 0.5605, 0.9081], ["O", 0.762, 0.2258, 0.0983], ["Sm", 0.7252, 0.6844, 0.7448], ["O", 0.1352, 0.6419, 0.7326], ["B", 0.1106, 0.4776, 0.3986], ["O", 0.7308, 0.7795, 0.363], ["B", 0.7547, 0.6087, 0.0106], ["Sm", 0.3049, 0.7063, 0.6562], ["Sm", 0.7437, 0.0899, 0.5499], ["Sm", 0.8901, 0.32, 0.3367], ["O", 0.5403, 0.1122, 0.797], ["Sm", 0.2235, 0.8384, 0.3652], ["O", 0.6944, 0.8575, 0.8278], ["O", 0.2704, 0.1403, 0.5803], ["Sm", 0.9839, 0.0916, 0.7974], ["Sm", 0.772, 0.8639, 0.0089], ["B", 0.3405, 0.4414, 0.5401], ["Sm", 0.904, 0.4489, 0.9054], ["O", 0.8028, 0.1223, 0.7356], ["O", 0.8692, 0.7245, 0.6158], ["O", 0.3893, 0.5593, 0.5248], ["O", 0.8272, 0.652, 0.9197], ["O", 0.5153, 0.5406, 0.3508], ["O", 0.8792, 0.03, 0.9828], ["O", 0.6149, 0.2962, 0.8684], ["O", 0.6075, 0.2217, 0.5569], ["O", 0.9705, 0.8132, 0.0492], ["O", 0.2478, 0.4301, 0.615], ["O", 0.2291, 0.2654, 0.1777], ["Sm", 0.3641, 0.3801, 0.2504], ["B", 0.5325, 0.234, 0.7974], ["O", 0.1632, 0.6896, 0.2372], ["O", 0.7462, 0.487, 0.0248], ["Sm", 0.8655, 0.6391, 0.4402], ["O", 0.3781, 0.5951, 0.8274], ["O", 0.4448, 0.0857, 0.1003], ["O", 0.8499, 0.4858, 0.7209], ["O", 0.055, 0.5683, 0.4579], ["Sm", 0.2481, 0.948, 0.9178], ["Sm", 0.2886, 0.0882, 0.2237], ["O", 0.5657, 0.958, 0.5713], ["O", 0.2862, 0.3799, 0.9366], ["O", 0.3968, 0.3551, 0.4775], ["O", 0.3767, 0.9657, 0.3624], ["O", 0.8519, 0.4276, 0.5186], ["O", 0.08, 0.4151, 0.8248], ["O", 0.6332, 0.0543, 0.3618], ["O", 0.9669, 0.2105, 0.1609], ["O", 0.415, 0.7265, 0.403], ["O", 0.9352, 0.7775, 0.3106], ["B", 0.4416, 0.6106, 0.4196], ["Sm", 0.4766, 0.4226, 0.9348], ["O", 0.8594, 0.5262, 0.2708], ["O", 0.2101, 0.5003, 0.3235], ["O", 0.6888, 0.5375, 0.5912], ["O", 0.9201, 0.2598, 0.9584], ["Sm", 0.0804, 0.121, 0.5068], ["O", 0.1795, 0.7997, 0.5387], ["Sm", 0.0357, 0.8073, 0.6679], ["B", 0.7941, 0.4777, 0.6135], ["Sm", 0.5953, 0.3918, 0.4857], ["B", 0.2287, 0.5873, 0.2274], ["O", 0.0752, 0.362, 0.4157], ["O", 0.5153, 0.7129, 0.7127], ["O", 0.5191, 0.3877, 0.1256], ["O", 0.3227, 0.8748, 0.7505], ["B", 0.8802, 0.2261, 0.0733], ["O", 0.4353, 0.207, 0.3097], ["O", 0.1218, 0.0108, 0.333], ["Sm", 0.9931, 0.0006, 0.1665], ["Sm", 0.1331, 0.2901, 0.0162], ["O", 0.8912, 0.1614, 0.4388]]}, "structure_after_r2scan": {"lattice_angstrom": [[11.305, -0.248, -0.071], [-0.248, 11.514, -0.061], [-0.071, -0.061, 11.393]], "sites_fractional": [["Sm", 0.9819, 0.6483, 0.1399], ["Sm", 0.7169, 0.1347, 0.9095], ["O", 0.1698, 0.9715, 0.0979], ["B", 0.8229, 0.825, 0.2941], ["B", 0.042, 0.8188, 0.965], ["O", 0.0335, 0.4863, 0.0427], ["Sm", 0.4396, 0.1227, 0.4966], ["B", 0.4943, 0.6338, 0.7995], ["O", 0.1127, 0.7277, 0.9745], ["O", 0.0574, 0.2448, 0.6627], ["Sm", 0.5591, 0.8794, 0.3902], ["O", 0.0538, 0.8962, 0.8723], ["Sm", 0.0475, 0.4435, 0.6311], ["B", 0.4995, 0.0038, 0.032], ["O", 0.6862, 0.3438, 0.3251], ["O", 0.7174, 0.6791, 0.0972], ["O", 0.0037, 0.9928, 0.6359], ["Sm", 0.6648, 0.5036, 0.2077], ["O", 0.5874, 0.5863, 0.8558], ["O", 0.4504, 0.3051, 0.7504], ["Sm", 0.511, 0.9152, 0.7575], ["Sm", 0.2475, 0.2676, 0.7426], ["Sm", 0.6, 0.1752, 0.2131], ["O", 0.8006, 0.9115, 0.2185], ["O", 0.4516, 0.9213, 0.958], ["O", 0.6206, 0.0158, 0.0534], ["O", 0.2925, 0.5432, 0.1341], ["O", 0.1726, 0.1436, 0.8854], ["Sm", 0.1948, 0.5603, 0.908], ["O", 0.7692, 0.2345, 0.1059], ["Sm", 0.7317, 0.69, 0.7421], ["O", 0.1361, 0.6293, 0.7257], ["B", 0.1178, 0.4863, 0.3971], ["O", 0.7372, 0.7724, 0.3644], ["B", 0.7504, 0.6077, 0.0072], ["Sm", 0.3069, 0.6923, 0.645], ["Sm", 0.7443, 0.0945, 0.5494], ["Sm", 0.8921, 0.3227, 0.3292], ["O", 0.5313, 0.1167, 0.7952], ["Sm", 0.2131, 0.833, 0.3604], ["O", 0.693, 0.8637, 0.8274], ["O", 0.2708, 0.1382, 0.589], ["Sm", 0.9824, 0.0905, 0.8045], ["Sm", 0.7568, 0.8663, 0.0154], ["B", 0.3466, 0.4398, 0.5406], ["Sm", 0.8922, 0.4391, 0.9026], ["O", 0.8011, 0.1239, 0.7384], ["O", 0.8837, 0.7273, 0.6188], ["O", 0.4102, 0.5502, 0.528], ["O", 0.827, 0.649, 0.9217], ["O", 0.513, 0.5429, 0.3467], ["O", 0.8719, 0.0323, 0.9879], ["O", 0.6226, 0.2974, 0.8623], ["O", 0.6091, 0.2238, 0.5589], ["O", 0.9567, 0.8281, 0.0508], ["O", 0.2568, 0.4383, 0.6162], ["O", 0.2277, 0.2588, 0.1803], ["Sm", 0.3642, 0.3787, 0.2543], ["B", 0.5353, 0.2367, 0.7932], ["O", 0.1629, 0.6795, 0.2277], ["O", 0.7302, 0.4897, 0.0181], ["Sm", 0.8791, 0.6433, 0.4389], ["O", 0.3815, 0.5971, 0.826], ["O", 0.4313, 0.0823, 0.0875], ["O", 0.851, 0.4893, 0.7169], ["O", 0.0705, 0.5763, 0.4557], ["Sm", 0.2539, 0.9666, 0.9223], ["Sm", 0.2855, 0.0829, 0.226], ["O", 0.5645, 0.9584, 0.5679], ["O", 0.2915, 0.3801, 0.9309], ["O", 0.3902, 0.3525, 0.477], ["O", 0.3766, 0.958, 0.3601], ["O", 0.8565, 0.4355, 0.5163], ["O", 0.078, 0.4122, 0.8268], ["O", 0.6303, 0.0573, 0.3607], ["O", 0.9714, 0.2081, 0.1582], ["O", 0.413, 0.7169, 0.4114], ["O", 0.9388, 0.7843, 0.3024], ["B", 0.4466, 0.6067, 0.4215], ["Sm", 0.487, 0.4238, 0.9339], ["O", 0.8634, 0.5277, 0.2671], ["O", 0.2157, 0.5055, 0.3217], ["O", 0.7002, 0.546, 0.5832], ["O", 0.9174, 0.2529, 0.9595], ["Sm", 0.0802, 0.1177, 0.5107], ["O", 0.1828, 0.8011, 0.5391], ["Sm", 0.0534, 0.8097, 0.6818], ["B", 0.8003, 0.4856, 0.6083], ["Sm", 0.594, 0.3945, 0.4895], ["B", 0.2262, 0.5814, 0.2211], ["O", 0.0776, 0.3747, 0.4148], ["O", 0.5169, 0.7129, 0.7105], ["O", 0.5195, 0.3805, 0.1282], ["O", 0.3117, 0.8604, 0.7576], ["B", 0.8837, 0.2244, 0.0751], ["O", 0.4335, 0.2044, 0.3139], ["O", 0.1214, 0.0086, 0.335], ["Sm", 0.9875, 0.9997, 0.1719], ["Sm", 0.1306, 0.2981, 0.0196], ["O", 0.8934, 0.1658, 0.4364]]}, "run_times": ["r²SCAN and HSE06 on the channel's crystal in our DFT code (4 atoms): 11 s on 16 vCPUs (Intel Xeon).", "melt, quench and vibrations of the glass with PET-MAD, 6 runs (100 atoms): 1,105 to 3,260 s each on 4 vCPUs (AMD EPYC, Intel Xeon).", "r²SCAN relaxation of the glass in our DFT code, 6 runs (100 atoms): 294 to 645 s each on 16 vCPUs (AMD EPYC, Intel Xeon).", "levels of the glass in our DFT code, once with HSE06 and twice with dielectric-dependent PBE0, 6 runs (100 atoms): 169 to 279 s each on 16 vCPUs (AMD EPYC, Intel Xeon).", "melt and quench of the insulator on the channel with PET-MAD, 10 runs (287 atoms): 917 to 2,361 s each on 16 vCPUs (AMD EPYC, Intel Xeon).", "r²SCAN relaxation of the stack in our DFT code, 10 runs (377 atoms): 479 to 1,450 s each on 16 vCPUs (AMD EPYC, Intel Xeon)."]}